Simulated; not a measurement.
{"material": "Ti₅Ge₃ on AlGaN₂(10-10)", "family": "contacts to nitride semiconductors", "design": {"semiconductor": "AlGaN2", "face": "(10-10)", "contact": "Ti5Ge3"}, "name": "Ti₅Ge₃ on AlGaN₂(10-10)", "semiconductor": "AlGaN2", "semiconductor_face": "(10-10)", "contact": "Ti5Ge3", "contact_structure": "Mn₅Si₃ type", "contact_space_group": "P6_3/mcm", "spin": "none, so any magnetic order is left out", "terminating_element": null, "segregated_element": null, "method": "Periodic cells of alternating semiconductor and contact, each with two interfaces and its own orientation of the contact, which takes the strain. The learned potential PET-MAD chose each cell's endings and arrangement. Our DFT code then relaxed all but the semiconductor's middle in r²SCAN (PAW, 480 eV). A barrier joins r²SCAN's Fermi level to the bulk's HSE06 band edges through the electrostatic potential in that middle, with spin–orbit coupling in the valence edge. It is the named face's, and the interface energy is the mean of that face's and the opposite one's. The interface energy is against the bulk semiconductor and the strained contact, whose strain energy is the learned potential's, at the chemical potentials given, which are in the middle of any range that is left free, and against the pure element for any added atoms. That with no reservoir has each cell at the potentials that favour it least, of those that the two crystals allow with the difference between the two mixed elements held as given. A relaxation has settled once its forces are under 0.12 eV/Å and the next step promises under 0.03 eV, or once they are under 0.35 eV/Å and two steps have gained under 0.03 eV.", "check_against_measurements": {"summary": "This method failed its comparison with measurements on such contacts. Against published electron barriers of 13 contacts on GaN and AlN, it was 1.16 eV off (root mean square), though studies of n-type and p-type layers differ by more than that among themselves. Within one study, the difference between two contacts was 1.00 eV off, which is worse than the 0.42 eV of predicting none. AlGaN₂, BN, most compounds and interface energies are unchecked. That comparison came before the search was made to favour stoichiometric faces, and a rerun of most of its cases was still worse than predicting none. The calculated gaps of GaN and AlN are 3.15 and 5.61 eV, against a measured 3.43 (Liu et al., MRS Proceedings) and 6.02 (Physical Review B 82, 075208, 2010). So these values are this method's, and aren't known to be a real contact's.", "properties": {}}, "notes": ["with one cell, the barrier is that of the arrangement found, and another search could give a different one", "this face is nonpolar, but the ordered crystal's two sides differ, so the barrier is one side's, and is rough, as the potential's slope in the semiconductor's middle is followed in a straight line to the face", "every interface is clean and at 0 K; the search lets the outer 3 to 4 Å of each crystal mix, which for a reactive metal can take up most or all of the contact, as that may be only 11 Å thick", "the search is short and can miss the lowest arrangement, and the barriers have no image lowering or band bending", "the k-mesh is shifted to leave out the zone's centre, so states at a band's very edge aren't sampled; a negative barrier means that the Fermi level lies in the band, and its size is rough", "VASP supplied the band edges' small steps from the k-mesh to the true extrema, and the spin–orbit shift", "the two mixed elements' chemical potentials differ as the energies of formation of AlN and GaN do, or as nearly as the contact allows", "in choosing the cells, any more or less N than a stoichiometric face has was priced at whichever end of the semiconductor's range of chemical potentials favours it least", "AlGaN₂ is an ordered crystal, which stands for the alloy with equal parts"], "electron_barrier_eV": 1.68, "hole_barrier_eV": 2.5, "hse06_band_gap_eV": 4.18, "interface_energy_J_per_m2": 0.87, "interface_energy_with_no_reservoir_J_per_m2": 1.23, "values_are": "means over the cells", "cells_without_a_result": 0, "barrier_standard_error_eV": 0.27, "barrier_standard_error_is": "from the 0.27 eV by which such a contact's cells usually scatter", "chemical_potentials_against_the_elements_eV": {"Al": -2.6, "Ga": -0.65, "N": -0.65, "Ti": -0.61, "Ge": -1.01}, "cells": [{"contact_face": "(11-20)", "contact_strains_percent": [-1.9, -3.8], "area_angstrom2": 64.1, "formula": "Al32Ga36Ge17N69Ti32", "electron_barrier_eV": 1.68, "hole_barrier_eV": 2.5, "interface_energy_J_per_m2": 0.87, "rough_electron_barrier_at_the_opposite_face_eV": 1.73, "k_mesh": [6, 2, 1], "largest_force_eV_per_angstrom": 0.053, "relaxation_settled": true, "thickest_mixed_layer_angstrom": 0.6, "contact_atoms": 49, "contact_atoms_over_3.6_angstrom_from_the_semiconductors": 27, "structure_from_the_learned_potential": {"lattice_angstrom": [[0.0, 5.098, 0.0], [-12.582, 0.0, 0.0], [3.151, 0.416, 35.729]], "species": ["Ge", "Ge", "Ti", "Ti", "Ge", "Ge", "Ge", "Ti", "Ti", "Ti", "Ti", "Ti", "Ti", "Ti", "Ti", "Ga", "Ga", "N", "N", "Ga", "Ga", "N", "N", "N", "Al", "Al", "Al", "N", "N", "N", "Al", "Ga", "Ga", "N", "N", "N", "N", "Ga", "Ga", "Al", "N", "Al", "N", "Al", "N", "Al", "N", "Ga", "N", "Ga", "N", "Ga", "N", "Ga", "N", "Al", "N", "Al", "N", "Al", "N", "Al", "N", "Ga", "N", "Ga", "N", "Ga", "N", "Ga", "N", "Al", "N", "Al", "N", "Al", "N", "Al", "N", "Ga", "N", "Ga", "N", "Ga", "N", "Ga", "N", "Al", "N", "Al", "N", "Al", "N", "Al", "N", "Ga", "N", "Ga", "N", "Ga", "N", "Ga", "N", "Al", "N", "Al", "N", "Al", "N", "Al", "N", "Ga", "N", "Ga", "N", "Ga", "N", "Ga", "N", "Al", "N", "Al", "Al", "N", "N", "Al", "N", "N", "N", "Ga", "Ga", "Ga", "Ga", "N", "N", "Al", "Al", "N", "N", "Al", "Al", "N", "N", "N", "N", "Ga", "Ga", "N", "Ga", "N", "Ga", "Ti", "Ti", "Ti", "N", "Ge", "Ge", "Ti", "Ge", "Ge", "Ti", "Ti", "Ge", "Ti", "Ti", "Ti", "Ti", "Ge", "Ti", "Ti", "Ge", "Ge", "Ti", "Ti", "Ge", "Ge", "Ti", "Ti", "Ge", "Ti", "Ti", "Ti", "Ti", "Ge", "Ti", "Ti"], "cartesian_positions_angstrom": [[-0.892, 2.612, -14.449], [-8.543, 2.61, -14.446], [-4.717, 0.176, -14.119], [-11.008, 2.629, -14.032], [-7.245, 0.207, -13.71], [-2.188, 0.206, -13.71], [-11.01, 5.144, -13.211], [-3.13, 2.752, -12.955], [-6.3, 2.754, -12.953], [-0.516, 3.927, -12.233], [-8.918, 3.929, -12.235], [0.0, 1.248, -11.539], [-9.444, 1.246, -11.534], [-6.292, 0.25, -11.353], [-3.145, 0.25, -11.354], [-4.718, 2.53, -10.59], [-11.014, 3.108, -10.529], [-8.035, 0.29, -10.483], [-1.402, 0.286, -10.484], [-7.476, 2.741, -10.482], [-1.959, 2.748, -10.481], [-11.01, 1.073, -10.361], [-4.718, 0.438, -10.275], [-4.719, 3.12, -8.665], [-11.009, 0.19, -8.632], [-7.894, 5.069, -8.598], [-1.541, 5.07, -8.598], [-1.637, 3.176, -8.624], [-7.8, 3.175, -8.625], [-11.01, 3.405, -8.617], [-4.717, 5.002, -8.511], [-9.438, 2.597, -7.762], [0.0, 2.598, -7.761], [-6.309, 0.531, -7.701], [-3.127, 0.532, -7.7], [-9.426, 0.639, -7.714], [-0.01, 0.64, -7.714], [-3.17, 2.484, -7.694], [-6.267, 2.484, -7.694], [-6.299, -0.009, -5.872], [-6.285, 3.197, -5.907], [-3.136, -0.009, -5.872], [-3.152, 3.197, -5.907], [-12.578, 0.024, -5.895], [-12.587, 3.225, -5.928], [-9.438, 0.023, -5.895], [-9.432, 3.224, -5.929], [-7.864, 2.55, -4.994], [-7.864, 0.584, -4.994], [-4.718, 2.55, -4.994], [-4.718, 0.584, -4.994], [-1.573, 2.55, -4.994], [-1.573, 0.584, -4.994], [-11.009, 2.55, -4.994], [-11.009, 0.584, -4.994], [-4.718, 0.012, -3.178], [-4.718, 3.217, -3.178], [-1.573, 0.012, -3.178], [-1.573, 3.217, -3.178], [-11.009, 0.012, -3.178], [-11.009, 3.217, -3.178], [-7.864, 0.012, -3.178], [-7.864, 3.217, -3.178], [-6.291, 2.55, -2.27], [-6.291, 0.584, -2.27], [-3.145, 2.55, -2.27], [-3.145, 0.584, -2.27], [-12.582, 2.55, -2.27], [-12.582, 0.584, -2.27], [-9.436, 2.55, -2.27], [-9.436, 0.584, -2.27], [-3.145, 0.012, -0.454], [-3.145, 3.217, -0.454], [-12.582, 0.012, -0.454], [-12.582, 3.217, -0.454], [-9.436, 0.012, -0.454], [-9.436, 3.217, -0.454], [-6.291, 0.012, -0.454], [-6.291, 3.217, -0.454], [-4.718, 2.55, 0.454], [-4.718, 0.584, 0.454], [-1.573, 2.55, 0.454], [-1.573, 0.584, 0.454], [-11.009, 2.55, 0.454], [-11.009, 0.584, 0.454], [-7.864, 2.55, 0.454], [-7.864, 0.584, 0.454], [-1.573, 0.012, 2.27], [-1.573, 3.217, 2.27], [-11.009, 0.012, 2.27], [-11.009, 3.217, 2.27], [-7.864, 0.012, 2.27], [-7.864, 3.217, 2.27], [-4.718, 0.012, 2.27], [-4.718, 3.217, 2.27], [-3.145, 2.55, 3.178], [-3.145, 0.584, 3.178], [-12.582, 2.55, 3.178], [-12.582, 0.584, 3.178], [-9.436, 2.55, 3.178], [-9.436, 0.584, 3.178], [-6.291, 2.55, 3.178], [-6.291, 0.584, 3.178], [-12.582, 0.012, 4.994], [-12.582, 3.217, 4.994], [-9.436, 0.012, 4.994], [-9.436, 3.217, 4.994], [-6.291, 0.012, 4.994], [-6.291, 3.217, 4.994], [-3.145, 0.012, 4.994], [-3.145, 3.217, 4.994], [-1.572, 2.56, 5.923], [-1.573, 0.586, 5.95], [-11.017, 2.553, 5.898], [-11.018, 0.587, 5.911], [-7.864, 2.541, 5.855], [-7.864, 0.591, 5.856], [-4.71, 2.553, 5.897], [-4.71, 0.588, 5.911], [-7.863, 5.089, 7.62], [-7.864, 3.209, 7.661], [-11.035, 5.108, 7.711], [-4.691, 5.108, 7.711], [-4.686, 3.213, 7.738], [-11.04, 3.213, 7.738], [-1.572, 5.124, 7.78], [-1.572, 3.224, 7.778], [-6.312, 0.578, 8.526], [-9.414, 0.578, 8.526], [-6.302, 2.531, 8.546], [-9.425, 2.531, 8.547], [-0.01, 2.564, 8.693], [-3.135, 2.565, 8.692], [-3.153, 0.592, 8.722], [-12.574, 0.592, 8.722], [-6.356, 5.062, 10.266], [-9.369, 5.061, 10.265], [-6.331, 3.199, 10.346], [-9.394, 3.198, 10.348], [-3.216, 5.149, 10.555], [-12.506, 5.149, 10.554], [-0.007, 3.243, 10.579], [-3.137, 3.243, 10.579], [-4.91, 0.613, 11.288], [-10.815, 0.612, 11.29], [-4.782, 2.575, 11.308], [-10.944, 2.574, 11.309], [-7.863, 0.509, 11.345], [-7.861, 2.598, 11.392], [-1.572, 0.648, 11.494], [-1.572, 2.653, 11.569], [-9.432, 0.645, 12.9], [-6.281, 0.644, 12.904], [-1.569, 0.212, 13.424], [-1.569, 3.34, 13.487], [-10.367, 3.175, 13.591], [-5.351, 3.177, 13.592], [-7.859, 3.123, 14.139], [-11.841, 0.573, 14.399], [-3.88, 0.572, 14.4], [-0.118, 3.09, 14.92], [-3.017, 3.089, 14.926], [-7.86, 0.58, 14.971], [-5.707, 1.839, 15.832], [-5.71, 4.404, 15.833], [-10.009, 1.84, 15.832], [-10.007, 4.403, 15.832], [-7.858, 3.122, 16.758], [-0.075, 0.555, 16.83], [-3.06, 0.556, 16.829], [-11.7, 3.116, 17.381], [-4.018, 3.115, 17.384], [-7.858, 0.572, 17.702], [-1.567, 3.113, 17.886], [-5.373, 0.564, 18.152], [-10.344, 0.566, 18.151], [-6.323, 3.104, 18.833], [-9.392, 3.11, 18.83], [-1.568, 0.558, 18.899], [-12.02, 4.385, 19.734], [-3.697, 4.383, 19.735], [-12.037, 1.843, 19.722], [-3.68, 1.842, 19.723], [-1.567, 3.136, 20.689], [-6.324, 0.51, 20.53], [-9.392, 0.516, 20.529]]}, "structure_relaxed_in_r2scan": {"lattice_angstrom": [[0.0, 5.098, 0.0], [-12.582, 0.0, 0.0], [3.147, 0.44, 35.726]], "species": ["Ge", "Ge", "Ti", "Ti", "Ge", "Ge", "Ge", "Ti", "Ti", "Ti", "Ti", "Ti", "Ti", "Ti", "Ti", "Ga", "Ga", "N", "N", "Ga", "Ga", "N", "N", "N", "Al", "Al", "Al", "N", "N", "N", "Al", "Ga", "Ga", "N", "N", "N", "N", "Ga", "Ga", "Al", "N", "Al", "N", "Al", "N", "Al", "N", "Ga", "N", "Ga", "N", "Ga", "N", "Ga", "N", "Al", "N", "Al", "N", "Al", "N", "Al", "N", "Ga", "N", "Ga", "N", "Ga", "N", "Ga", "N", "Al", "N", "Al", "N", "Al", "N", "Al", "N", "Ga", "N", "Ga", "N", "Ga", "N", "Ga", "N", "Al", "N", "Al", "N", "Al", "N", "Al", "N", "Ga", "N", "Ga", "N", "Ga", "N", "Ga", "N", "Al", "N", "Al", "N", "Al", "N", "Al", "N", "Ga", "N", "Ga", "N", "Ga", "N", "Ga", "N", "Al", "N", "Al", "Al", "N", "N", "Al", "N", "N", "N", "Ga", "Ga", "Ga", "Ga", "N", "N", "Al", "Al", "N", "N", "Al", "Al", "N", "N", "N", "N", "Ga", "Ga", "N", "Ga", "N", "Ga", "Ti", "Ti", "Ti", "N", "Ge", "Ge", "Ti", "Ge", "Ge", "Ti", "Ti", "Ge", "Ti", "Ti", "Ti", "Ti", "Ge", "Ti", "Ti", "Ge", "Ge", "Ti", "Ti", "Ge", "Ge", "Ti", "Ti", "Ge", "Ti", "Ti", "Ti", "Ti", "Ge", "Ti", "Ti"], "cartesian_positions_angstrom": [[-0.868, 2.532, -14.472], [-8.567, 2.532, -14.472], [-4.717, 0.149, -14.154], [-11.008, 2.599, -13.88], [-7.236, 0.215, -13.709], [-2.199, 0.216, -13.709], [-11.008, 5.117, -13.173], [-3.172, 2.763, -12.958], [-6.264, 2.763, -12.958], [-0.599, 3.871, -12.298], [-8.837, 3.87, -12.298], [-0.017, 1.218, -11.526], [-9.42, 1.217, -11.524], [-6.264, 0.228, -11.358], [-3.172, 0.228, -11.358], [-4.718, 2.546, -10.586], [-11.008, 3.068, -10.598], [-7.959, 0.445, -10.422], [-1.477, 0.444, -10.422], [-7.46, 2.683, -10.496], [-1.976, 2.684, -10.495], [-11.009, 1.014, -10.354], [-4.718, 0.446, -10.257], [-4.718, 3.129, -8.641], [-11.009, 0.172, -8.639], [-7.882, 5.079, -8.593], [-1.554, 5.08, -8.593], [-1.636, 3.187, -8.637], [-7.8, 3.187, -8.638], [-11.009, 3.389, -8.661], [-4.718, 5.01, -8.5], [-9.437, 2.598, -7.789], [0.001, 2.598, -7.789], [-6.305, 0.544, -7.679], [-3.131, 0.544, -7.679], [-9.43, 0.639, -7.706], [-0.006, 0.639, -7.706], [-3.164, 2.496, -7.697], [-6.273, 2.496, -7.697], [-6.298, -0.006, -5.877], [-6.286, 3.2, -5.892], [-3.138, -0.006, -5.877], [-3.15, 3.2, -5.892], [-12.578, 0.022, -5.907], [-12.585, 3.221, -5.929], [-9.44, 0.022, -5.907], [-9.433, 3.221, -5.93], [-7.864, 2.55, -4.994], [-7.864, 0.584, -4.994], [-4.718, 2.55, -4.994], [-4.718, 0.584, -4.994], [-1.573, 2.55, -4.994], [-1.573, 0.584, -4.994], [-11.009, 2.55, -4.994], [-11.009, 0.584, -4.994], [-4.718, 0.012, -3.178], [-4.718, 3.217, -3.178], [-1.573, 0.012, -3.178], [-1.573, 3.217, -3.178], [-11.009, 0.012, -3.178], [-11.009, 3.217, -3.178], [-7.864, 0.012, -3.178], [-7.864, 3.217, -3.178], [-6.291, 2.55, -2.27], [-6.291, 0.584, -2.27], [-3.145, 2.55, -2.27], [-3.145, 0.584, -2.27], [-12.582, 2.55, -2.27], [-12.582, 0.584, -2.27], [-9.436, 2.55, -2.27], [-9.436, 0.584, -2.27], [-3.145, 0.012, -0.454], [-3.145, 3.217, -0.454], [-12.582, 0.012, -0.454], [-12.582, 3.217, -0.454], [-9.436, 0.012, -0.454], [-9.436, 3.217, -0.454], [-6.291, 0.012, -0.454], [-6.291, 3.217, -0.454], [-4.718, 2.55, 0.454], [-4.718, 0.584, 0.454], [-1.573, 2.55, 0.454], [-1.573, 0.584, 0.454], [-11.009, 2.55, 0.454], [-11.009, 0.584, 0.454], [-7.864, 2.55, 0.454], [-7.864, 0.584, 0.454], [-1.573, 0.012, 2.27], [-1.573, 3.217, 2.27], [-11.009, 0.012, 2.27], [-11.009, 3.217, 2.27], [-7.864, 0.012, 2.27], [-7.864, 3.217, 2.27], [-4.718, 0.012, 2.27], [-4.718, 3.217, 2.27], [-3.145, 2.55, 3.178], [-3.145, 0.584, 3.178], [-12.582, 2.55, 3.178], [-12.582, 0.584, 3.178], [-9.436, 2.55, 3.178], [-9.436, 0.584, 3.178], [-6.291, 2.55, 3.178], [-6.291, 0.584, 3.178], [-12.582, 0.012, 4.994], [-12.582, 3.217, 4.994], [-9.436, 0.012, 4.994], [-9.436, 3.217, 4.994], [-6.291, 0.012, 4.994], [-6.291, 3.217, 4.994], [-3.145, 0.012, 4.994], [-3.145, 3.217, 4.994], [-1.573, 2.559, 5.933], [-1.573, 0.588, 5.937], [-11.017, 2.555, 5.912], [-11.018, 0.591, 5.9], [-7.864, 2.544, 5.866], [-7.863, 0.595, 5.844], [-4.71, 2.555, 5.912], [-4.709, 0.591, 5.9], [-7.863, 5.104, 7.623], [-7.863, 3.222, 7.655], [-11.036, 5.118, 7.717], [-4.69, 5.118, 7.717], [-4.686, 3.22, 7.736], [-11.04, 3.22, 7.736], [-1.572, 5.126, 7.782], [-1.572, 3.225, 7.767], [-6.31, 0.6, 8.503], [-9.416, 0.6, 8.503], [-6.306, 2.549, 8.571], [-9.42, 2.549, 8.571], [-0.011, 2.568, 8.704], [-3.133, 2.568, 8.704], [-3.147, 0.6, 8.706], [-12.579, 0.599, 8.706], [-6.344, 5.1, 10.265], [-9.381, 5.1, 10.265], [-6.328, 3.233, 10.351], [-9.398, 3.232, 10.351], [-3.219, 5.152, 10.567], [-12.506, 5.151, 10.567], [-0.019, 3.245, 10.562], [-3.125, 3.245, 10.562], [-4.898, 0.63, 11.261], [-10.827, 0.63, 11.261], [-4.776, 2.576, 11.313], [-10.949, 2.576, 11.313], [-7.863, 0.587, 11.281], [-7.863, 2.671, 11.459], [-1.572, 0.638, 11.495], [-1.572, 2.63, 11.571], [-9.367, 0.61, 12.906], [-6.356, 0.61, 12.906], [-1.571, 0.187, 13.437], [-1.571, 3.296, 13.5], [-10.354, 3.155, 13.575], [-5.37, 3.155, 13.575], [-7.862, 3.11, 14.159], [-11.818, 0.532, 14.386], [-3.905, 0.531, 14.386], [-0.108, 3.054, 14.88], [-3.033, 3.054, 14.879], [-7.861, 0.551, 14.993], [-5.715, 1.809, 15.816], [-5.715, 4.376, 15.831], [-10.008, 1.809, 15.816], [-10.008, 4.376, 15.83], [-7.861, 3.091, 16.77], [-0.077, 0.534, 16.812], [-3.064, 0.534, 16.812], [-11.707, 3.085, 17.366], [-4.015, 3.085, 17.366], [-7.861, 0.539, 17.725], [-1.57, 3.076, 17.896], [-5.376, 0.55, 18.159], [-10.346, 0.549, 18.159], [-6.337, 3.084, 18.812], [-9.386, 3.084, 18.812], [-1.57, 0.509, 18.872], [-11.998, 4.365, 19.746], [-3.723, 4.365, 19.745], [-12.052, 1.818, 19.717], [-3.67, 1.818, 19.716], [-1.57, 3.128, 20.663], [-6.353, 0.466, 20.527], [-9.369, 0.466, 20.527]]}}], "notes_on_the_results": {"notes": ["the search could add or remove atoms at the chemical potentials given, as if from a reservoir, and the interface energy includes what that gained; had the two crystals been their only source, with pure elements left over or the alloy's proportions shifted, the same cells would give 1.23 J/m², or less if those elements reacted in turn"]}, "run_times": ["structure search with the learned potential PET-MAD (186 atoms): 772 s on 16 vCPUs (AMD EPYC).", "r²SCAN relaxation in our DFT code (186 atoms): 1,012 s on 16 vCPUs (Intel Xeon).", "r²SCAN single point in our DFT code (186 atoms): 1,333 s on 16 vCPUs (Intel Xeon)."]}